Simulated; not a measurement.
{"material": "amorphous Ga₀.₉Y₀.₁O₁.₅ on monolayer WSe₂", "family": "amorphous insulators on monolayer channels", "design": {"channel": "WSe2", "host": "Ga", "guest": "Y", "share": 0.1, "nitrogen": 0}, "what": "one cell of amorphous Ga₀.₉Y₀.₁O₁.₅", "formula": "Ga43Y5O72", "method": "Quenched from the melt with the learned potential PET-MAD, which also gave the vibrations, and relaxed with its cell in r²SCAN (our DFT code). The gap with vibrations is from one snapshot, so its difference from the gap at rest is noisy. A gap is at Γ. It passes over one filled level for every 20 anions, and up to as many empty ones that are spread over fewer than ten atoms. The optical permittivity is from r²SCAN in VASP.", "check_against_measurements": {"summary": "This method failed its check, against 20 barriers for holes by photoemission on MoS₂ and WS₂ of one or more layers. A change of insulator was 1.31 eV off (root mean square), where 0.5 was allowed and predicting no change gives 1.28. The values were 1.0 eV off, and the worst, one each of TiO₂ and ZnO, 2.5 eV. Three changes of channel on silica were 0.95 eV off, against 0.57. Six conduction edges by internal photoemission were from 0.4 eV too low to 1.4 eV too high. These figures are from before hydrogen was tethered to the anions in the melt. The channel's gap, which the barrier for electrons subtracts, is unchecked, as are the density, the permittivity and the bonds.", "properties": {}}, "caveats": ["By our own rule, a cell is partly crystallised if its cations' strongest Bragg peak is over half a perfect crystal's. Glassy ones have 0.15 to 0.4 of it, and some lie between.", "The hybrid's gaps of these glasses can miss those of real films by about 2 eV either way. Silica's is 9.9 eV against a measured 8.9 (Afanas'ev and Stesmans, 2000)."], "quench_ps": 14.1, "partly_crystallised": false, "density_g_cm3": 4.849, "optical_permittivity_zz": 3.346, "gap_ev": {"r2scan": 2.817, "hse06": 3.962, "dielectric_dependent_pbe0": 5.193, "dielectric_dependent_pbe0_with_vibrations": 4.686}, "cations": {"Ga": {"anions_around": 4.395, "median_bond_angstrom": 1.879}, "Y": {"anions_around": 6.4, "median_bond_angstrom": 2.282}}, "largest_force_left_ev_angstrom": 0.049, "structure_from_learned_potential": {"lattice_angstrom": [[11.619, 0.0, 0.0], [0.0, 11.619, 0.0], [0.0, 0.0, 11.619]], "sites_fractional": [["O", 0.3557, 0.7137, 0.3301], ["Ga", 0.0595, 0.8311, 0.9723], ["Ga", 0.8917, 0.5666, 0.6155], ["Ga", 0.3246, 0.8728, 0.3224], ["Ga", 0.5688, 0.0432, 0.3541], ["O", 0.592, 0.0752, 0.5066], ["O", 0.3331, 0.6082, 0.5669], ["O", 0.2225, 0.7825, 0.6539], ["O", 0.2133, 0.2758, 0.6547], ["Ga", 0.903, 0.8457, 0.4736], ["O", 0.0692, 0.8649, 0.8192], ["Ga", 0.1573, 0.6183, 0.0965], ["O", 0.845, 0.8549, 0.1931], ["O", 0.721, 0.6674, 0.0963], ["Ga", 0.9575, 0.8213, 0.7161], ["Ga", 0.633, 0.394, 0.4086], ["O", 0.4714, 0.7811, 0.0085], ["Ga", 0.571, 0.7235, 0.109], ["O", 0.7585, 0.8415, 0.5332], ["Ga", 0.8295, 0.9661, 0.8996], ["O", 0.331, 0.9358, 0.1763], ["O", 0.0034, 0.9016, 0.5864], ["O", 0.4347, 0.3618, 0.5381], ["O", 0.8917, 0.8301, 0.9673], ["O", 0.122, 0.2324, 0.0631], ["O", 0.3575, 0.4598, 0.3087], ["Ga", 0.3855, 0.0895, 0.1638], ["O", 0.1262, 0.9611, 0.0461], ["Ga", 0.6804, 0.7034, 0.5143], ["O", 0.3253, 0.5694, 0.0833], ["O", 0.5663, 0.8151, 0.244], ["O", 0.9256, 0.5194, 0.4678], ["Ga", 0.587, 0.3696, 0.9622], ["O", 0.56, 0.5355, 0.4302], ["O", 0.7734, 0.2018, 0.1945], ["O", 0.141, 0.5804, 0.4587], ["O", 0.0963, 0.1285, 0.4447], ["O", 0.8422, 0.4671, 0.7351], ["Ga", 0.5159, 0.6847, 0.3485], ["Ga", 0.8661, 0.332, 0.2562], ["O", 0.8954, 0.5953, 0.2125], ["O", 0.1026, 0.5132, 0.9984], ["Ga", 0.0515, 0.3698, 0.0169], ["Ga", 0.811, 0.2486, 0.552], ["Ga", 0.1646, 0.6392, 0.6097], ["Y", 0.0717, 0.3924, 0.4981], ["Ga", 0.3308, 0.0884, 0.852], ["Ga", 0.6085, 0.2414, 0.1802], ["Ga", 0.2605, 0.5835, 0.3527], ["O", 0.4284, 0.1574, 0.7534], ["O", 0.1753, 0.9045, 0.3629], ["O", 0.32, 0.1966, 0.2558], ["O", 0.8302, 0.2238, 0.3997], ["Ga", 0.7189, 0.8441, 0.2814], ["O", 0.6942, 0.0442, 0.8557], ["O", 0.9182, 0.0808, 0.9779], ["Ga", 0.9295, 0.3371, 0.7679], ["Ga", 0.8732, 0.7271, 0.1017], ["O", 0.8393, 0.2596, 0.8688], ["O", 0.4917, 0.9263, 0.6594], ["O", 0.8273, 0.8957, 0.7549], ["O", 0.0371, 0.7404, 0.1023], ["Ga", 0.084, 0.1039, 0.9752], ["Ga", 0.1846, 0.391, 0.7646], ["O", 0.3698, 0.1637, 0.5172], ["Ga", 0.9984, 0.6044, 0.3426], ["Ga", 0.4312, 0.4826, 0.1668], ["O", 0.702, 0.3699, 0.55], ["O", 0.0112, 0.3586, 0.3111], ["O", 0.3435, 0.3907, 0.7871], ["O", 0.3577, 0.0701, 0.0086], ["Y", 0.6799, 0.9792, 0.6551], ["O", 0.1694, 0.0929, 0.8405], ["Ga", 0.3613, 0.6771, 0.9708], ["O", 0.7174, 0.9951, 0.3249], ["Ga", 0.1941, 0.9253, 0.7393], ["Ga", 0.3782, 0.2985, 0.3811], ["O", 0.7342, 0.4263, 0.2834], ["Y", 0.4073, 0.7578, 0.6668], ["Y", 0.1258, 0.2148, 0.2661], ["O", 0.3674, 0.6453, 0.8186], ["O", 0.5395, 0.0964, 0.2045], ["Ga", 0.4447, 0.5084, 0.8128], ["O", 0.9856, 0.0935, 0.2196], ["Ga", 0.1018, 0.9753, 0.4865], ["Ga", 0.8521, 0.09, 0.3123], ["O", 0.0629, 0.3405, 0.853], ["Ga", 0.4547, 0.516, 0.5476], ["O", 0.5446, 0.5928, 0.2074], ["Ga", 0.8316, 0.2159, 0.03], ["O", 0.9509, 0.2949, 0.6162], ["O", 0.7158, 0.6932, 0.3539], ["O", 0.1389, 0.5945, 0.25], ["O", 0.6668, 0.2442, 0.0147], ["Ga", 0.2126, 0.1704, 0.538], ["O", 0.4317, 0.9607, 0.3989], ["O", 0.7379, 0.6081, 0.6197], ["Ga", 0.7386, 0.5786, 0.2366], ["O", 0.5064, 0.3534, 0.1095], ["O", 0.9376, 0.9756, 0.3927], ["O", 0.5437, 0.2857, 0.3357], ["O", 0.2209, 0.3093, 0.4218], ["Ga", 0.2932, 0.9139, 0.0169], ["O", 0.3179, 0.9209, 0.8453], ["O", 0.2259, 0.7595, 0.0038], ["Ga", 0.3805, 0.2759, 0.6624], ["O", 0.9088, 0.3442, 0.0889], ["O", 0.5284, 0.7396, 0.5039], ["Ga", 0.4427, 0.0284, 0.5509], ["O", 0.5379, 0.532, 0.6861], ["O", 0.9806, 0.7574, 0.3725], ["O", 0.5308, 0.5126, 0.943], ["Ga", 0.6836, 0.457, 0.6877], ["O", 0.9914, 0.6809, 0.6558], ["Y", 0.0285, 0.9045, 0.2345], ["Ga", 0.705, 0.1975, 0.8105], ["O", 0.2161, 0.0113, 0.6047], ["O", 0.6235, 0.3391, 0.7997], ["O", 0.752, 0.1544, 0.6619], ["O", 0.1199, 0.4962, 0.669]]}, "structure_after_r2scan": {"lattice_angstrom": [[11.624, 0.099, 0.199], [0.099, 11.77, 0.079], [0.199, 0.079, 11.504]], "sites_fractional": [["O", 0.3632, 0.7124, 0.3199], ["Ga", 0.0698, 0.8375, 0.9752], ["Ga", 0.8813, 0.5779, 0.6238], ["Ga", 0.3316, 0.8671, 0.3166], ["Ga", 0.5591, 0.0419, 0.363], ["O", 0.5754, 0.0638, 0.5184], ["O", 0.3356, 0.5981, 0.5316], ["O", 0.2308, 0.7612, 0.6557], ["O", 0.2146, 0.2622, 0.6622], ["Ga", 0.9006, 0.8622, 0.4822], ["O", 0.0817, 0.865, 0.8181], ["Ga", 0.1633, 0.6191, 0.1045], ["O", 0.8471, 0.8597, 0.1878], ["O", 0.7378, 0.6629, 0.0938], ["Ga", 0.9635, 0.8288, 0.7236], ["Ga", 0.6397, 0.39, 0.4032], ["O", 0.4943, 0.7682, 0.9883], ["Ga", 0.5844, 0.7134, 0.0967], ["O", 0.7562, 0.8424, 0.5446], ["Ga", 0.8325, 0.9721, 0.9024], ["O", 0.3383, 0.9404, 0.1747], ["O", 0.017, 0.895, 0.5847], ["O", 0.4311, 0.353, 0.5319], ["O", 0.9021, 0.8352, 0.9634], ["O", 0.1166, 0.2405, 0.0709], ["O", 0.3574, 0.4602, 0.3115], ["Ga", 0.3863, 0.0941, 0.1641], ["O", 0.1243, 0.9673, 0.0522], ["Ga", 0.6852, 0.7083, 0.5086], ["O", 0.3273, 0.5737, 0.0794], ["O", 0.5708, 0.8087, 0.2291], ["O", 0.9178, 0.5364, 0.4723], ["Ga", 0.5822, 0.3681, 0.9604], ["O", 0.5669, 0.5304, 0.4218], ["O", 0.7695, 0.201, 0.1929], ["O", 0.1299, 0.593, 0.4673], ["O", 0.1095, 0.1082, 0.4464], ["O", 0.8338, 0.4688, 0.7359], ["Ga", 0.5228, 0.6795, 0.3374], ["Ga", 0.8647, 0.327, 0.2526], ["O", 0.9107, 0.6025, 0.217], ["O", 0.1019, 0.5167, 0.0115], ["Ga", 0.0482, 0.3766, 0.0206], ["Ga", 0.8086, 0.2477, 0.5535], ["Ga", 0.1455, 0.637, 0.6211], ["Y", 0.0589, 0.4064, 0.4927], ["Ga", 0.3204, 0.0968, 0.8537], ["Ga", 0.6036, 0.2407, 0.1796], ["Ga", 0.2678, 0.5905, 0.3724], ["O", 0.4292, 0.1458, 0.7488], ["O", 0.1795, 0.8913, 0.3614], ["O", 0.3177, 0.2011, 0.2577], ["O", 0.8181, 0.2252, 0.3984], ["Ga", 0.7157, 0.8479, 0.2724], ["O", 0.693, 0.046, 0.8636], ["O", 0.9157, 0.0845, 0.9822], ["Ga", 0.9263, 0.3424, 0.767], ["Ga", 0.8838, 0.7316, 0.1005], ["O", 0.8366, 0.2569, 0.8633], ["O", 0.4828, 0.9031, 0.6616], ["O", 0.8345, 0.9099, 0.7543], ["O", 0.0459, 0.7446, 0.1047], ["Ga", 0.0792, 0.1124, 0.9863], ["Ga", 0.1833, 0.3806, 0.7636], ["O", 0.3647, 0.1585, 0.5144], ["Ga", 0.004, 0.6225, 0.3488], ["Ga", 0.4298, 0.4866, 0.166], ["O", 0.7007, 0.3708, 0.5497], ["O", 0.0047, 0.3528, 0.3141], ["O", 0.341, 0.3822, 0.7853], ["O", 0.353, 0.0811, 0.0107], ["Y", 0.6655, 0.9768, 0.6649], ["O", 0.1646, 0.1177, 0.8517], ["Ga", 0.3691, 0.6837, 0.9674], ["O", 0.707, 0.9937, 0.3243], ["Ga", 0.2178, 0.8973, 0.7397], ["Ga", 0.3768, 0.3018, 0.3755], ["O", 0.7415, 0.4298, 0.2792], ["Y", 0.4191, 0.7312, 0.6493], ["Y", 0.1222, 0.2132, 0.2681], ["O", 0.362, 0.6398, 0.8161], ["O", 0.5361, 0.0989, 0.2094], ["Ga", 0.4347, 0.5011, 0.8131], ["O", 0.983, 0.0989, 0.2211], ["Ga", 0.1334, 0.9609, 0.4969], ["Ga", 0.8398, 0.0922, 0.31], ["O", 0.0544, 0.351, 0.8559], ["Ga", 0.4568, 0.5023, 0.5349], ["O", 0.5478, 0.589, 0.1975], ["Ga", 0.8279, 0.2188, 0.0274], ["O", 0.9472, 0.2986, 0.6126], ["O", 0.7195, 0.6963, 0.3483], ["O", 0.1493, 0.601, 0.2614], ["O", 0.6641, 0.245, 0.0145], ["Ga", 0.2093, 0.1852, 0.5272], ["O", 0.4254, 0.9559, 0.4013], ["O", 0.7265, 0.6131, 0.624], ["Ga", 0.7566, 0.5801, 0.2381], ["O", 0.5004, 0.3542, 0.1086], ["O", 0.9226, 0.9866, 0.395], ["O", 0.5473, 0.2869, 0.3339], ["O", 0.212, 0.3136, 0.4235], ["Ga", 0.2899, 0.9251, 0.0215], ["O", 0.3161, 0.9321, 0.8544], ["O", 0.2371, 0.7707, 0.0062], ["Ga", 0.3817, 0.2628, 0.6568], ["O", 0.9012, 0.3466, 0.0852], ["O", 0.5331, 0.7369, 0.4897], ["Ga", 0.4209, 0.0134, 0.5609], ["O", 0.5258, 0.5282, 0.6778], ["O", 0.9721, 0.7706, 0.376], ["O", 0.5307, 0.5101, 0.9337], ["Ga", 0.6764, 0.4578, 0.6859], ["O", 0.9862, 0.6808, 0.6744], ["Y", 0.0241, 0.9118, 0.2423], ["Ga", 0.7033, 0.1957, 0.8095], ["O", 0.2469, 0.9866, 0.6078], ["O", 0.6199, 0.3365, 0.7973], ["O", 0.7454, 0.1495, 0.6589], ["O", 0.121, 0.4883, 0.668]]}, "run_times": ["r²SCAN and HSE06 on the channel in our DFT code, 2 runs (3 to 12 atoms): 24 to 45 s each on 16 vCPUs (AMD EPYC, Intel Xeon).", "melt, quench and vibrations of the glass with PET-MAD, 6 runs (120 atoms): 2,027 to 2,249 s each on 4 vCPUs (AMD EPYC).", "r²SCAN relaxation of the glass in our DFT code, 6 runs (120 atoms): 120 to 262 s each on 16 vCPUs (AMD EPYC).", "levels of the glass in our DFT code, once with HSE06 and twice with dielectric-dependent PBE0, 6 runs (120 atoms): 415 to 576 s each on 16 vCPUs (AMD EPYC, Intel Xeon).", "melt and quench of the film with PET-MAD, 16 runs (157 atoms): 1,183 to 3,235 s each on 4 vCPUs (AMD EPYC, Intel Xeon).", "relaxation of the sheet on the film with PET-MAD and D3, 16 runs (193 atoms): 450 to 908 s each on 4 vCPUs (AMD EPYC).", "r²SCAN+rVV10 relaxation of the stack in our DFT code, 16 runs (193 atoms): 82 to 272 s each on 16 vCPUs (AMD EPYC, Intel Xeon)."]}